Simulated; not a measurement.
{"formula": "Sc4GeSbTe2", "space_group": "P2/m", "property": "plasma frequency and Fermi velocity", "method": {"name": "r²SCAN", "program": "The DFT code and BoltzTraP2 26.3.1", "known_error": "In our tests on 28 metals, its plasma frequencies missed the measured ones by 13% in the median and were mostly too high, most of all in the magnets Fe and FeSn, at 1.7 and 2.6 times the measured."}, "notes": ["BoltzTraP2 interpolated the bands from 793 irreducible k-points. The sums over the Fermi surface are at 300 K, without spin–orbit coupling. The plasma frequency is Drude's, unscreened. All electrons are taken to have one mean free path λ, which isn't calculated. Correlations that make electrons heavier are left out."], "values": {"plasma_frequency_eV": 3.25, "rms_fermi_velocity_1e5_m_per_s": 5.59, "resistivity_times_mean_free_path_1e-16_ohm_m2": 26.5, "lowest_plasma_frequency_eV": 3.07, "highest_plasma_frequency_eV": 3.39, "resistivity_times_mean_free_path_along_best_axis_1e-16_ohm_m2": 25.3, "resistivity_times_mean_free_path_along_worst_axis_1e-16_ohm_m2": 28.3}, "structure": {"cell": {"a": 7.105, "b": 4.087, "c": 7.146, "beta": 109.22}, "sites": [["Sc", "2m", 0.2415, 0, 0.7719], ["Sc", "2n", 0.2274, 0.5, 0.2216], ["Ge", "1a", 0, 0, 0], ["Sb", "1e", 0.5, 0.5, 0], ["Te", "1f", 0, 0.5, 0.5], ["Te", "1g", 0.5, 0, 0.5]], "relaxed_in": "r²SCAN", "starting_structure": "a calculated one from the Alexandria database"}, "ground_state": {"method": "r²SCAN", "program": "dft", "energy_above_hull_meV_per_atom": 15, "magnetic_order": "none"}, "notes_on_the_results": {"notes": ["The plasma frequency is 3.39 eV along b, 3.27 at 5° from the normal to the bc plane and 3.07 at 5° from c, with a root mean square of 3.25. On their own k-mesh, these sums have 0.32 states per eV and atom at the Fermi level.", "The resistivity times λ is 25.3 × 10⁻¹⁶ Ω m² along b, 25.9 at 7° from the normal to the bc plane and 28.3 at 7° from c, with a harmonic mean of 26.5."]}, "run_times": {"this_property": ["r²SCAN single point with band energies, 5 runs (8 atoms, 240 k-points): from 10 s (bands at 113 k-points) to 22 s (bands at 793 k-points) on 16 vCPUs (AMD EPYC), summing to 68 s.", "BoltzTraP2, band interpolation and Boltzmann transport, 3 runs (8 atoms, 6 bands): from 2 s (113 irreducible k-points) to 4 s (793 irreducible k-points) on 4 vCPUs (AMD EPYC), summing to 8 s.", "Together these used 19 vCPU-minutes."]}}